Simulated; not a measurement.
{"formula": "C2H5N3NaO4PS", "space_group": "P-1", "property": "dielectric response", "method": {"name": "r²SCAN perturbation theory for the field, and r²SCAN+rVV10 finite displacements for the vibrations, at 0 K", "program": "dft"}, "notes": ["Harmonic stretches of bonds to H lie several per cent above the real ones.", "Any group that turns in the real crystal, and would add to the static permittivity, is held here in one orientation.", "The indices and the reflectance, at normal incidence, hold well below the gap and above the vibrations, and the polarisability is by Clausius and Mossotti's relation. A single permittivity is a mean over directions, and the single index and the reflectance follow from the mean electronic permittivity. The principal indices are listed lowest first, and the birefringence is their spread.", "Tensors have x along a and y in the plane of a and b, and a Born tensor is that of the atom at its site's listed position, with a row for each direction of the field. An element's sites are numbered in the structure's order.", "The listed frequencies are harmonic, at Γ and transverse, with each degenerate set given once. Stability away from Γ wasn't calculated.", "The remaining notes are on the crystal's structure and ground state.", "The gap in r²SCAN+rVV10 is typically 20 to 30% too narrow, by our tests."], "caution": "The crystal's structure or ground state is in some doubt; see the notes after the results.", "values": {"static_permittivity": 4.78, "electronic_permittivity": 2.68, "ionic_permittivity": 2.1, "refractive_index": 1.64, "principal_refractive_indices": [1.511, 1.647, 1.748], "birefringence": 0.237, "reflectance_below_the_gap": 0.059, "electronic_polarisability_Å3_per_formula_unit": 16.2, "static_permittivity_tensor": [[4.87, -0.6, 0.74], [-0.6, 4.76, 0.07], [0.74, 0.07, 4.72]], "electronic_permittivity_tensor": [[2.74, -0.18, 0.29], [-0.18, 2.53, 0.12], [0.29, 0.12, 2.78]], "born_charges_e": [{"site": "Na", "mean": 1.21, "tensor": [[1.22, 0.04, -0.05], [0.02, 1.3, 0.1], [0.04, -0.01, 1.1]]}, {"site": "C1", "mean": 2.01, "tensor": [[1.93, -1.18, 0.62], [-0.92, 1.92, 0.26], [0.8, 0.16, 2.19]]}, {"site": "C2", "mean": 1.97, "tensor": [[1.97, -0.99, 0.34], [-0.84, 1.61, 0.74], [0.67, 0.7, 2.32]]}, {"site": "P", "mean": 3.0, "tensor": [[3.41, 0.11, 1.11], [0.41, 2.5, -0.14], [0.93, -0.42, 3.08]]}, {"site": "O1", "mean": -1.53, "tensor": [[-1.9, 1.05, -0.4], [0.86, -1.6, 0.15], [-0.47, 0.26, -1.09]]}, {"site": "O2", "mean": -1.45, "tensor": [[-1.01, 0.39, -0.07], [0.34, -1.37, -0.7], [-0.06, -0.81, -1.98]]}, {"site": "O3", "mean": -1.19, "tensor": [[-0.78, 0.07, -0.04], [0.04, -1.3, -0.04], [-0.14, -0.05, -1.5]]}, {"site": "O4", "mean": -1.67, "tensor": [[-1.55, -0.27, -0.13], [-0.41, -1.7, 0.36], [0.1, 0.55, -1.77]]}, {"site": "N1", "mean": -1.32, "tensor": [[-1.37, 0.68, -0.04], [0.71, -1.34, -0.52], [-0.14, -0.58, -1.25]]}, {"site": "N2", "mean": -1.65, "tensor": [[-1.8, 0.45, -0.98], [0.45, -1.36, 0.03], [-0.89, -0.02, -1.78]]}, {"site": "N3", "mean": -1.56, "tensor": [[-1.65, 0.35, -0.6], [0.33, -0.96, -0.21], [-0.78, -0.17, -2.06]]}, {"site": "H1", "mean": 0.68, "tensor": [[1.04, 0.04, 0.73], [-0.19, 0.23, -0.33], [0.57, -0.1, 0.78]]}, {"site": "H2", "mean": 0.68, "tensor": [[0.34, 0.01, -0.08], [0.01, 0.27, -0.13], [-0.02, -0.09, 1.42]]}, {"site": "H3", "mean": 0.62, "tensor": [[0.76, -0.43, -0.13], [-0.55, 0.86, 0.09], [-0.34, 0.28, 0.25]]}, {"site": "H4", "mean": 0.54, "tensor": [[0.48, -0.18, 0.11], [-0.29, 0.76, -0.2], [0.15, -0.2, 0.37]]}, {"site": "H5", "mean": 0.66, "tensor": [[0.29, 0.12, 0.02], [0.21, 0.94, 0.61], [0.07, 0.59, 0.76]]}, {"site": "S", "mean": -1.0, "tensor": [[-1.38, -0.27, -0.41], [-0.2, -0.78, -0.06], [-0.48, -0.09, -0.85]]}], "infrared_active_frequencies_cm-1": [79, 98, 104, 121, 126, 136, 150, 177, 199, 213, 222, 232, 286, 298, 383, 421, 446, 460, 477, 585, 598, 612, 631, 703, 732, 750, 766, 812, 880, 894, 910, 924, 1009, 1096, 1117, 1341, 1429, 1470, 1491, 1500, 1644, 1696, 1719, 3016, 3123, 3201, 3393, 3579], "permittivity_that_each_adds": [0.01, 0.09, 0.3, 0.07, 0.18, 0.08, 0.03, 0.15, 0.04, 0.12, 0.08, 0.02, 0.04, 0.01, 0.03, 0.11, 0.01, 0.05, 0.06, 0.01, 0.01, 0.0, 0.04, 0.12, 0.01, 0.01, 0.02, 0.02, 0.01, 0.02, 0.02, 0.0, 0.02, 0.05, 0.01, 0.04, 0.0, 0.02, 0.01, 0.02, 0.01, 0.04, 0.03, 0.03, 0.03, 0.01, 0.01, 0.01], "other_optical_frequencies_cm-1": [49, 65, 94, 99, 111, 122, 135, 143, 154, 169, 174, 201, 211, 223, 237, 285, 318, 383, 409, 443, 454, 473, 562, 582, 603, 608, 717, 740, 758, 763, 773, 847, 880, 905, 918, 1019, 1106, 1129, 1344, 1468, 1474, 1509, 1521, 1653, 1701, 1706, 3028, 3083, 3163, 3369, 3564], "highest_polar_longitudinal_frequency_cm-1": 3594}, "structure": {"cell": {"a": 5.771, "b": 6.635, "c": 10.362, "alpha": 91.76, "beta": 94.12, "gamma": 107.23}, "sites": [["Na", "2i", -0.0342, 0.3417, 0.2796], ["C", "2i", 0.2488, 1.0104, 0.1498], ["C", "2i", 0.3127, 0.7114, 0.0247], ["P", "2i", 0.4953, 0.2196, 0.7264], ["O", "2i", 0.166, 0.1625, 0.1424], ["O", "2i", 0.2614, 0.6064, 0.9197], ["O", "2i", 0.3641, 0.6558, 0.6004], ["O", "2i", 0.3238, 0.607, 0.3376], ["N", "2i", 0.1907, 0.8553, 0.0511], ["N", "2i", 0.4001, 0.9896, 0.2497], ["N", "2i", 0.4889, 0.6985, 0.1146], ["H", "2i", 0.0561, 0.8583, 0.9803], ["H", "2i", 0.3426, 0.6522, 0.5052], ["H", "2i", 0.4209, 0.4102, 0.9057], ["H", "2i", 0.4557, 0.5564, 0.6184], ["H", "2i", 0.5368, 0.8826, 0.6832], ["S", "2i", 0.1667, 0.1235, 0.6432]], "relaxed_in": "r²SCAN+rVV10", "starting_structure": "a calculated one from the Materials Project"}, "ground_state": {"method": "r²SCAN+rVV10", "program": "dft", "energy_above_hull_meV_per_atom": 99, "magnetic_order": "none"}, "notes_on_the_results": {"notes": ["Light that passes straight through the layers has indices of 1.551 and 1.683, which differ by 0.132.", "For a field straight across the layers the static permittivity is 4.72. Of the 2.10 that the ions add to the mean permittivity, 0.30 comes from the vibration at 104 cm⁻¹ (kinetic energy 45% Na, 19% O and 16% N) and 0.18 from that at 126 cm⁻¹ (41% Na, 23% O and 17% N). The polar vibrations' mean frequency, weighted by what each adds and taken over inverse squares, is 179 cm⁻¹. That leaves out those under 104 cm⁻¹, which together add only 0.09.", "The lowest optical vibration's kinetic energy is 25% O, 24% S, 15% P, 15% N and 14% Na, and the highest one's 94% H.", "The structure's symmetry forbids piezoelectricity.", "The remaining notes are on the crystal's structure and ground state.", "The crystal's relaxation moved far from the starting structure."], "on_the_method": {"known_error": "In our tests against measurements, in r²SCAN, electronic permittivities of main-group and closed-shell compounds were typically 4% too high (65 crystals), and static ones under 20 were 4% off (85, mostly measured at room temperature), but no tested crystal was molecular or hydrogen-bonded."}}, "run_times": {"this_property": ["r²SCAN+rVV10 finite-difference Γ-point phonons with their ground state (34 atoms, 24 k-points): 8.5 min on 16 vCPUs (Intel Xeon).", "r²SCAN DFPT permittivity and Born charges with their ground state (34 atoms, 24 k-points, further k-points of its own for the field's response): 26 s on 16 vCPUs (Intel Xeon).", "Together these used 2.4 vCPU-hours."]}}